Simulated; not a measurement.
{"formula": "DyAlO3", "space_group": "Pnma", "property": "shifts of the vibrations at Γ with pressure", "method": {"name": "harmonic modes at Γ, from force constants by perturbation theory in r²SCAN, in cells with 2% less and more volume, with the shape and atoms relaxed", "program": "Our DFT code, with our own scripts for the modes and their slopes", "known_error": "In our tests on 14 insulators without moments, half of 62 measured slopes, all under 10 cm⁻¹ per GPa, were met within 0.4, and nine in ten within 1.1."}, "notes": ["A Grüneisen parameter is −d ln ν/d ln V, and a slope is that times the frequency over the bulk modulus, both at zero pressure and 0 K.", "In our tests, two codes' Grüneisen parameters differed by up to 0.15 for lines above 170 cm⁻¹, and mostly by up to 0.4 for those from 90 to 150, and none under 90 was compared. For a line near 90 cm⁻¹ that pressure softens fast, they were −5.9 and −4.4.", "Polar modes are taken at their transverse frequencies.", "Our tests of these vibrations against measurement had no crystal with a partly filled 4f shell in the core.", "The remaining notes are on the crystal's structure and ground state.", "Dy is calculated as trivalent, with its 4f electrons held in the core, so their moment and levels are left out. Its PAW file is pslibrary's, regenerated with an added f projector that was set by agreement with VASP.", "The gap in r²SCAN is usually too narrow, but the 4f levels that are left out, above all Pr's and Tb's, can really lie inside a wide gap, and make the real one narrower still."], "caution": "The crystal's structure or ground state is in some doubt; see the notes after the results.", "values": {"highest_mode_slope_cm-1_per_GPa": 5.5, "highest_mode_gruneisen_parameter": 1.58, "least_gruneisen_parameter_of_modes_from_50_cm-1": -0.13, "modes": [{"frequency_cm-1": 101, "symmetry": "Au", "allowed_in": "neither Raman nor infrared", "gruneisen_parameter": 1.7, "slope_cm-1_per_GPa": 0.8, "kinetic_energy_and_motion": "Dy 95%"}, {"frequency_cm-1": 112, "symmetry": "Ag", "allowed_in": "Raman", "gruneisen_parameter": 0.3, "slope_cm-1_per_GPa": 0.2, "kinetic_energy_and_motion": "Dy 97%"}, {"frequency_cm-1": 118, "symmetry": "B2g", "allowed_in": "Raman", "gruneisen_parameter": 1.1, "slope_cm-1_per_GPa": 0.6, "kinetic_energy_and_motion": "Dy 99%"}, {"frequency_cm-1": 129, "symmetry": "B3u", "allowed_in": "infrared", "gruneisen_parameter": 1.9, "slope_cm-1_per_GPa": 1.1, "kinetic_energy_and_motion": "Dy 91%"}, {"frequency_cm-1": 133, "symmetry": "B1u", "allowed_in": "infrared", "gruneisen_parameter": 1.2, "slope_cm-1_per_GPa": 0.8, "kinetic_energy_and_motion": "Dy 92%"}, {"frequency_cm-1": 145, "symmetry": "B3g", "allowed_in": "Raman", "gruneisen_parameter": 1.9, "slope_cm-1_per_GPa": 1.3, "kinetic_energy_and_motion": "Dy 99%"}, {"frequency_cm-1": 149, "symmetry": "Ag", "allowed_in": "Raman", "gruneisen_parameter": 1.5, "slope_cm-1_per_GPa": 1.1, "kinetic_energy_and_motion": "Dy 94%"}, {"frequency_cm-1": 160, "symmetry": "B2g", "allowed_in": "Raman", "gruneisen_parameter": 1.0, "slope_cm-1_per_GPa": 0.8, "kinetic_energy_and_motion": "Dy 99%"}, {"frequency_cm-1": 178, "symmetry": "B1g", "allowed_in": "Raman", "gruneisen_parameter": 1.39, "slope_cm-1_per_GPa": 1.2, "kinetic_energy_and_motion": "Dy 95%"}, {"frequency_cm-1": 210, "symmetry": "B2u", "allowed_in": "infrared", "gruneisen_parameter": 2.13, "slope_cm-1_per_GPa": 2.1, "kinetic_energy_and_motion": "O 55%, Dy 29%, Al 16%"}, {"frequency_cm-1": 214, "symmetry": "B1u", "allowed_in": "infrared", "gruneisen_parameter": 2.01, "slope_cm-1_per_GPa": 2.0, "kinetic_energy_and_motion": "O 52%, Dy 30%, Al 18%"}, {"frequency_cm-1": 230, "symmetry": "B3u", "allowed_in": "infrared", "gruneisen_parameter": 1.16, "slope_cm-1_per_GPa": 1.3, "kinetic_energy_and_motion": "O 47%, Dy 32%, Al 20%"}, {"frequency_cm-1": 245, "symmetry": "Au", "allowed_in": "neither Raman nor infrared", "gruneisen_parameter": 1.45, "slope_cm-1_per_GPa": 1.7, "kinetic_energy_and_motion": "O 65%, Al 31%"}, {"frequency_cm-1": 260, "symmetry": "B1g", "allowed_in": "Raman", "gruneisen_parameter": 0.57, "slope_cm-1_per_GPa": 0.7, "kinetic_energy_and_motion": "O 100%"}, {"frequency_cm-1": 267, "symmetry": "B2u", "allowed_in": "infrared", "gruneisen_parameter": 1.12, "slope_cm-1_per_GPa": 1.4, "kinetic_energy_and_motion": "Al 50%, O 49%"}, {"frequency_cm-1": 269, "symmetry": "Ag", "allowed_in": "Raman", "gruneisen_parameter": 0.79, "slope_cm-1_per_GPa": 1.0, "kinetic_energy_and_motion": "O 92%"}, {"frequency_cm-1": 290, "symmetry": "B2g", "allowed_in": "Raman", "gruneisen_parameter": -0.13, "slope_cm-1_per_GPa": -0.2, "kinetic_energy_and_motion": "O 99%"}, {"frequency_cm-1": 346, "symmetry": "B3u", "allowed_in": "infrared", "gruneisen_parameter": 1.77, "slope_cm-1_per_GPa": 2.9, "kinetic_energy_and_motion": "O 65%, Al 35%"}, {"frequency_cm-1": 348, "symmetry": "Ag", "allowed_in": "Raman", "gruneisen_parameter": 0.74, "slope_cm-1_per_GPa": 1.2, "kinetic_energy_and_motion": "O 100%"}, {"frequency_cm-1": 354, "symmetry": "Au", "allowed_in": "neither Raman nor infrared", "gruneisen_parameter": 1.16, "slope_cm-1_per_GPa": 1.9, "kinetic_energy_and_motion": "Al 79%, O 21%"}, {"frequency_cm-1": 364, "symmetry": "B1u", "allowed_in": "infrared", "gruneisen_parameter": 1.21, "slope_cm-1_per_GPa": 2.1, "kinetic_energy_and_motion": "O 71%, Al 25%"}, {"frequency_cm-1": 368, "symmetry": "Au", "allowed_in": "neither Raman nor infrared", "gruneisen_parameter": 1.06, "slope_cm-1_per_GPa": 1.8, "kinetic_energy_and_motion": "O 68%, Al 32%"}, {"frequency_cm-1": 384, "symmetry": "B3u", "allowed_in": "infrared", "gruneisen_parameter": 1.15, "slope_cm-1_per_GPa": 2.1, "kinetic_energy_and_motion": "O 69%, Al 30%"}, {"frequency_cm-1": 393, "symmetry": "B1u", "allowed_in": "infrared", "gruneisen_parameter": 0.9, "slope_cm-1_per_GPa": 1.7, "kinetic_energy_and_motion": "O 76%, Al 22%"}, {"frequency_cm-1": 395, "symmetry": "B3g", "allowed_in": "Raman", "gruneisen_parameter": 1.27, "slope_cm-1_per_GPa": 2.4, "kinetic_energy_and_motion": "O 99%"}, {"frequency_cm-1": 403, "symmetry": "B1g", "allowed_in": "Raman", "gruneisen_parameter": 1.84, "slope_cm-1_per_GPa": 3.5, "kinetic_energy_and_motion": "O 97%"}, {"frequency_cm-1": 409, "symmetry": "Ag", "allowed_in": "Raman", "gruneisen_parameter": 1.0, "slope_cm-1_per_GPa": 1.9, "kinetic_energy_and_motion": "O 98%"}, {"frequency_cm-1": 419, "symmetry": "B2g", "allowed_in": "Raman", "gruneisen_parameter": 1.36, "slope_cm-1_per_GPa": 2.7, "kinetic_energy_and_motion": "O 99%"}, {"frequency_cm-1": 425, "symmetry": "B3u", "allowed_in": "infrared", "gruneisen_parameter": 1.49, "slope_cm-1_per_GPa": 3.0, "kinetic_energy_and_motion": "O 61%, Al 35%"}, {"frequency_cm-1": 435, "symmetry": "B2u", "allowed_in": "infrared", "gruneisen_parameter": 1.5, "slope_cm-1_per_GPa": 3.1, "kinetic_energy_and_motion": "Al 56%, O 43%"}, {"frequency_cm-1": 441, "symmetry": "B1u", "allowed_in": "infrared", "gruneisen_parameter": 1.89, "slope_cm-1_per_GPa": 3.9, "kinetic_energy_and_motion": "O 50%, Al 50%; stretches Al–O"}, {"frequency_cm-1": 445, "symmetry": "Au", "allowed_in": "neither Raman nor infrared", "gruneisen_parameter": 1.61, "slope_cm-1_per_GPa": 3.4, "kinetic_energy_and_motion": "O 59%, Al 41%; stretches Al–O"}, {"frequency_cm-1": 445, "symmetry": "B3u", "allowed_in": "infrared", "gruneisen_parameter": 1.74, "slope_cm-1_per_GPa": 3.6, "kinetic_energy_and_motion": "Al 60%, O 40%; stretches Al–O"}, {"frequency_cm-1": 448, "symmetry": "B2u", "allowed_in": "infrared", "gruneisen_parameter": 1.66, "slope_cm-1_per_GPa": 3.5, "kinetic_energy_and_motion": "Al 58%, O 42%; stretches Al–O"}, {"frequency_cm-1": 469, "symmetry": "B1g", "allowed_in": "Raman", "gruneisen_parameter": 2.72, "slope_cm-1_per_GPa": 6.0, "kinetic_energy_and_motion": "O 100%; stretches Al–O"}, {"frequency_cm-1": 473, "symmetry": "Ag", "allowed_in": "Raman", "gruneisen_parameter": 2.47, "slope_cm-1_per_GPa": 5.5, "kinetic_energy_and_motion": "O 100%; stretches Al–O"}, {"frequency_cm-1": 474, "symmetry": "B3g", "allowed_in": "Raman", "gruneisen_parameter": 2.75, "slope_cm-1_per_GPa": 6.2, "kinetic_energy_and_motion": "O 100%; stretches Al–O"}, {"frequency_cm-1": 485, "symmetry": "B1u", "allowed_in": "infrared", "gruneisen_parameter": 1.4, "slope_cm-1_per_GPa": 3.2, "kinetic_energy_and_motion": "O 64%, Al 36%; stretches Al–O"}, {"frequency_cm-1": 489, "symmetry": "B2u", "allowed_in": "infrared", "gruneisen_parameter": 1.45, "slope_cm-1_per_GPa": 3.4, "kinetic_energy_and_motion": "Al 94%; stretches Al–O"}, {"frequency_cm-1": 493, "symmetry": "Au", "allowed_in": "neither Raman nor infrared", "gruneisen_parameter": 1.51, "slope_cm-1_per_GPa": 3.5, "kinetic_energy_and_motion": "Al 93%; stretches Al–O"}, {"frequency_cm-1": 504, "symmetry": "B1u", "allowed_in": "infrared", "gruneisen_parameter": 1.38, "slope_cm-1_per_GPa": 3.3, "kinetic_energy_and_motion": "Al 83%, O 17%; stretches Al–O"}, {"frequency_cm-1": 536, "symmetry": "B3g", "allowed_in": "Raman", "gruneisen_parameter": 1.06, "slope_cm-1_per_GPa": 2.7, "kinetic_energy_and_motion": "O 100%"}, {"frequency_cm-1": 539, "symmetry": "B2g", "allowed_in": "Raman", "gruneisen_parameter": 0.79, "slope_cm-1_per_GPa": 2.0, "kinetic_energy_and_motion": "O 100%"}, {"frequency_cm-1": 551, "symmetry": "Ag", "allowed_in": "Raman", "gruneisen_parameter": 1.05, "slope_cm-1_per_GPa": 2.7, "kinetic_energy_and_motion": "O 100%"}, {"frequency_cm-1": 557, "symmetry": "B3u", "allowed_in": "infrared", "gruneisen_parameter": 1.14, "slope_cm-1_per_GPa": 3.0, "kinetic_energy_and_motion": "Al 55%, O 42%; stretches Al–O"}, {"frequency_cm-1": 573, "symmetry": "B1u", "allowed_in": "infrared", "gruneisen_parameter": 0.73, "slope_cm-1_per_GPa": 2.0, "kinetic_energy_and_motion": "O 54%, Al 43%"}, {"frequency_cm-1": 590, "symmetry": "B2g", "allowed_in": "Raman", "gruneisen_parameter": 0.95, "slope_cm-1_per_GPa": 2.6, "kinetic_energy_and_motion": "O 100%"}, {"frequency_cm-1": 614, "symmetry": "B2u", "allowed_in": "infrared", "gruneisen_parameter": 2.21, "slope_cm-1_per_GPa": 6.4, "kinetic_energy_and_motion": "O 93%; stretches Al–O"}, {"frequency_cm-1": 618, "symmetry": "Au", "allowed_in": "neither Raman nor infrared", "gruneisen_parameter": 2.51, "slope_cm-1_per_GPa": 7.3, "kinetic_energy_and_motion": "O 85%; stretches Al–O"}, {"frequency_cm-1": 634, "symmetry": "B3u", "allowed_in": "infrared", "gruneisen_parameter": 1.84, "slope_cm-1_per_GPa": 5.5, "kinetic_energy_and_motion": "O 94%; stretches Al–O"}, {"frequency_cm-1": 637, "symmetry": "Au", "allowed_in": "neither Raman nor infrared", "gruneisen_parameter": 2.03, "slope_cm-1_per_GPa": 6.1, "kinetic_energy_and_motion": "O 93%; stretches Al–O"}, {"frequency_cm-1": 655, "symmetry": "B2u", "allowed_in": "infrared", "gruneisen_parameter": 2.03, "slope_cm-1_per_GPa": 6.3, "kinetic_energy_and_motion": "O 92%; stretches Al–O"}, {"frequency_cm-1": 664, "symmetry": "B1u", "allowed_in": "infrared", "gruneisen_parameter": 1.73, "slope_cm-1_per_GPa": 5.4, "kinetic_energy_and_motion": "O 94%; stretches Al–O"}, {"frequency_cm-1": 677, "symmetry": "B3u", "allowed_in": "infrared", "gruneisen_parameter": 0.82, "slope_cm-1_per_GPa": 2.6, "kinetic_energy_and_motion": "O 58%, Al 41%"}, {"frequency_cm-1": 677, "symmetry": "B1g", "allowed_in": "Raman", "gruneisen_parameter": 1.51, "slope_cm-1_per_GPa": 4.8, "kinetic_energy_and_motion": "O 98%; stretches Al–O"}, {"frequency_cm-1": 709, "symmetry": "B2g", "allowed_in": "Raman", "gruneisen_parameter": 1.57, "slope_cm-1_per_GPa": 5.2, "kinetic_energy_and_motion": "O 100%; stretches Al–O"}, {"frequency_cm-1": 742, "symmetry": "B3g", "allowed_in": "Raman", "gruneisen_parameter": 1.58, "slope_cm-1_per_GPa": 5.5, "kinetic_energy_and_motion": "O 100%; stretches Al–O"}], "bulk_modulus_GPa": 212, "percent_change_of_axes_for_1_percent_of_volume": {"a": 0.41, "b": 0.32, "c": 0.27}}, "structure": {"cell": {"a": 5.319, "b": 7.371, "c": 5.171}, "sites": [["Dy", "4c", 0.0531, 0.25, 0.4874], ["Al", "4a", 0, 0, 0], ["O", "4c", 0.4786, 0.25, 0.5844], ["O", "8d", 0.207, 0.5446, 0.7069]], "relaxed_in": "r²SCAN", "starting_structure": "a calculated one from the Materials Project"}, "ground_state": {"method": "r²SCAN", "program": "our DFT code", "energy_above_hull_meV_per_atom": 0, "magnetic_order_without_4f_moments": "none"}, "notes_on_the_results": {"notes": ["A separate calculation of its harmonic spectrum, by frozen waves, found no imaginary mode at its own wavevectors.", "The remaining notes are on the crystal's structure and ground state.", "Learned potentials relaxed some other structures of this formula and put them higher, and DFT didn't calculate them, so one may still be lower."]}, "run_times": {"this_property": ["Our DFT code, r²SCAN relaxation in a fixed cell, 6 runs (20 atoms, 200 k-points): from 7 s (2 steps) to 16 s (4 steps) on 16 vCPUs (AMD EPYC), summing to 76 s.", "Our DFT code, r²SCAN DFPT Γ-point phonons with their ground state, 3 runs (20 atoms, 54 k-points): 3.9 to 5.9 min each on 16 vCPUs (Intel Xeon), summing to 15 min.", "Together these used 4.4 vCPU-hours."]}}